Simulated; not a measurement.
{"material": "amorphous Hf₅₉La₄₁ oxide", "nominal_atomic_percent": {"Hf": 21.11, "La": 14.67, "O": 64.22}, "how_its_cells_were_made": "The learned potential PET-MAD-S 1.6 cooled 6 melts of about 100 atoms (starting temperature 4400 to 4500 K) at 97 to 300 K/ps, with its pressure corrected to DFT's, to 45% of their starting temperature, and then to 300 K in a few ps. VASP, in r²SCAN+rVV10 without spin, then relaxed each glass's atoms and volume at 0 K. Springs kept the hot anions from pairing. So fast a quench leaves more disorder than a real glass has, and the composition may really crystallise or unmix.", "cell": "Number 6 of 6. One cell's values scatter about the glass's.", "atoms_in_the_cell": {"Hf": 21, "La": 16, "O": 66}, "structure": {"method": "A learned potential's quench, last relaxed in r²SCAN+rVV10 by our DFT code.", "cubic_cell_side_angstrom": 11.283, "positions_angstrom": {"Hf": [[8.19, 2.86, 0.38], [9.71, 1.73, 3.3], [9.78, 5.15, 2.74], [0.04, 4.04, 5.74], [5.9, 1.36, 3.81], [3.21, 6.81, 2.01], [7.84, 7.71, 4.26], [10.75, 9.57, 9.45], [6.44, 7.09, 7.08], [11.06, 0.73, 7.03], [1.43, 3.53, 2.34], [2.96, 7.64, 10.05], [0.04, 8.57, 1.25], [8.15, 1.11, 9.15], [8.67, 7.01, 10.13], [6.53, 4.8, 2.27], [2.34, 1.29, 4.25], [4.08, 2.59, 0.7], [9.55, 4.05, 8.95], [1.2, 6.79, 4.38], [6.04, 8.04, 1.09]], "La": [[0.03, 9.97, 4.34], [2.37, 10.23, 7.85], [8.05, 10.68, 1.15], [10.28, 7.29, 6.95], [5.21, 2.17, 7.45], [0.52, 5.48, 10.96], [4.2, 9.16, 4.67], [3.53, 10.58, 1.08], [7.69, 4.11, 5.8], [5.71, 5.18, 10.09], [7.76, 10.86, 6.01], [5.82, 9.64, 9.28], [3.19, 6.23, 7.19], [0.13, 1.17, 11.18], [3.96, 4.28, 4.62], [2.27, 2.88, 8.88]], "O": [[5.61, 5.29, 6.39], [6.58, 0.31, 8.21], [6.8, 9.02, 7.3], [10.18, 9.84, 2.23], [9.26, 8.37, 8.69], [6.13, 3.56, 0.74], [3.7, 8.67, 6.84], [1.26, 8.37, 9.05], [1.73, 5.49, 2.7], [7.21, 1.23, 11.0], [8.35, 3.67, 2.22], [4.45, 3.21, 9.99], [7.84, 0.87, 3.23], [9.33, 10.91, 10.13], [6.05, 3.53, 3.82], [3.58, 9.55, 9.97], [9.16, 0.98, 7.44], [7.94, 5.83, 3.46], [9.17, 8.95, 5.03], [7.41, 6.25, 8.71], [6.86, 1.87, 5.68], [10.96, 9.97, 7.38], [7.62, 3.11, 8.45], [1.43, 0.27, 5.75], [4.31, 8.43, 2.34], [10.9, 3.93, 1.51], [9.48, 2.33, 10.14], [0.58, 0.53, 8.93], [3.21, 6.71, 4.51], [5.81, 10.82, 4.62], [8.56, 4.71, 10.68], [6.9, 6.2, 0.8], [10.4, 6.67, 1.69], [4.85, 7.15, 8.77], [0.64, 10.12, 0.02], [0.47, 2.62, 7.03], [9.73, 4.49, 6.95], [10.28, 8.09, 10.9], [10.07, 0.63, 4.96], [4.13, 1.79, 5.0], [10.25, 5.96, 9.17], [1.1, 5.66, 6.24], [0.83, 8.26, 5.62], [5.06, 1.13, 1.9], [2.45, 5.78, 9.39], [4.63, 5.45, 2.48], [7.33, 8.42, 10.76], [9.85, 3.46, 4.33], [2.72, 10.86, 3.37], [6.07, 7.78, 5.04], [0.18, 3.63, 9.66], [3.51, 0.92, 8.1], [10.66, 5.85, 4.41], [3.23, 2.71, 2.68], [3.4, 3.86, 7.08], [2.33, 3.85, 0.54], [7.32, 8.6, 2.51], [9.48, 1.42, 1.28], [4.37, 6.94, 0.21], [5.69, 9.96, 0.51], [1.31, 8.22, 2.91], [8.15, 6.6, 6.07], [0.56, 1.59, 2.82], [1.56, 3.37, 4.49], [1.87, 7.45, 0.49], [2.8, 1.23, 0.05]]}}, "density": {"method": "The volume that VASP's r²SCAN+rVV10 gave after the learned potential's quench.", "known_error": "It was 4% from the measured density (root mean square) in 45 oxide glasses and dense films.", "g_per_cm3": 8.12}, "thermal_conductivity": {"method": "Calculated by the harmonic theory of Allen and Feldman, in r²SCAN+rVV10 without spin, by our plane-wave PAW DFT code. That relaxed the cell's atoms again at its volume, to 0.003 eV/Å, and found its force constants by perturbation theory, at 500 eV and Γ. They were interpolated to 4×4×4 wavevectors, with the long-ranged forces of the Born charges. A mode's diffusivity sums its couplings to the others by the heat flux, and we gave that sum's delta function a Gaussian's standard deviation of 0.92 meV, which is four spacings of the lower half of the modes. The modes have Bose–Einstein statistics, and the structure is frozen at every temperature. Anharmonicity, the long free paths of sound waves, any electrons' heat and a film's interfaces are left out.", "known_error": "It usually reads low, and it failed its check on films. For about 55 bulk oxide glasses at room temperature, it gave a median 0.8 of the measured value, and 0.65 to 1.1 for eight in ten. About a quarter of those were measured as diffusivities, which we multiplied by our own heat capacities. For 19 oxide and nitride films the median was 0.8 too, but that range was 0.5 to 1.6, and it predicted the changes between one laboratory's films no better than assuming none. In–Zn and In–Ga–Zn oxides read 0.45 to 0.75, and no oxide of Hf or Zr could be checked. Other temperatures are nearly unchecked, and the cold values can be much lower still, as Si₃N₄'s was at 100 K.", "cautions": ["Some of these results are doubtful; see the notes after them."], "at_300_k_w_per_m_k": 0.82, "along_x_y_and_z_at_300_k_w_per_m_k": [0.826, 0.838, 0.796], "by_temperature_w_per_m_k": {"100 K": 0.457, "150 K": 0.6, "200 K": 0.701, "250 K": 0.772, "300 K": 0.82, "400 K": 0.879, "500 K": 0.91, "600 K": 0.929}, "notes_on_the_results": {"cautions": ["In this cell, some interpolated modes away from Γ are imaginary, and are left out."]}}, "dielectric_response": {"method": "Perturbation theory in r²SCAN+rVV10 by our DFT code, on a shifted 2×2×2 mesh, with the ions' part from the harmonic modes at Γ. One soft mode can dominate that part in a cell.", "known_error": "These weren't themselves checked against measurements. In 356 oxide cells both constants were a median 2% above those of a method in VASP, whose static constant erred by about 25% against measured oxides. That one was 1.6 to 1.8 times too high for five of nine films with much La or Zr, and only 0.4 to 0.6 of the four highest measured constants, those of Nb₂O₅, SrTa₂O₆, LaLuO₃ and a bismuth borate.", "electronic_dielectric_constant": 4.39, "static_dielectric_constant": 37.1, "mean_born_charges_e": {"Hf": 4.9, "La": 4.24, "O": -2.59}}, "notes_on_the_results": {"remarks": ["1 of the 6 melts showed Bragg peaks at first, and ended amorphous only when cooled again, faster."]}, "run_times": ["r²SCAN+rVV10 relaxation, perturbation theory with a field and Allen–Feldman sums in our DFT code (103 atoms): 869 s on 16 vCPUs (AMD EPYC)."]}